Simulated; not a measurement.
{"formula": "Fe3Te3O9(TeO3)", "space_group": "P2_1/c", "property": "effective masses", "method": {"name": "r²SCAN+U without spin–orbit coupling or phonons, as the bare bands' conductivity masses, averaged over each edge's carriers at 300 K", "program": "The DFT code and BoltzTraP2 26.3.1"}, "notes": ["A carrier's mass is the harmonic mean over directions.", "The distance to the next band is the least at one k-point, among the states within 0.1 eV of the edge.", "Spin–orbit coupling on its heavy atoms can change the masses markedly.", "The moments are held in their order, which a real crystal may have lost at 300 K. Another order, even of nearly the same energy, can halve or double a heavy mass.", "Values are capped at 50 mₑ. A heavier mass is only rough, and the interpolation's noise can make it far too light.", "These masses can depend strongly on the U, and with the same U two codes differed by a quarter in one of our tests. Real carriers in such a crystal may hop as small polarons, which are left out.", "Coordinates of k are in the reciprocal axes of the conventional cell.", "The remaining notes are on the crystal's structure and ground state.", "In our tests on oxides, the gap in r²SCAN with a U missed measured ones by 0.5 eV on average, and was about as often too wide as too narrow.", "r²SCAN+U can choose the wrong magnetic order, or give one to a crystal that really has none."], "caution": "Some of these results are doubtful; see the notes after them.", "values": {"electron_mass_mₑ": 34, "electron_masses_by_direction_mₑ": {"normal to the bc plane": 17, "along c": 39, "along b": "over 50"}, "electron_density_of_states_mass_mₑ": 19, "effective_density_of_conduction_states_at_300_K_per_cm3": 2.1e+21, "conduction_bottom_at": "near k = (0.39, 0, −0.44)", "distance_to_the_next_conduction_band_of_its_spin_eV": 0.0, "hole_mass_mₑ": 6.0, "hole_masses_by_direction_mₑ": {"along b": 2.0, "at 27° from the normal to the bc plane": "over 50", "along [10−1]": "over 50"}, "hole_density_of_states_mass_mₑ": 9.2, "effective_density_of_valence_states_at_300_K_per_cm3": 7e+20, "valence_top_at": "zone-boundary point k = (0.5, 0, 0)", "distance_to_the_next_valence_band_of_its_spin_eV": 0.0}, "structure": {"cell": {"a": 9.196, "b": 7.415, "c": 15.847, "beta": 108.14}, "sites": [["Fe", "4e", 0.0771, 0.1235, 0.096], ["Fe", "4e", 0.173, 0.6328, 0.8024], ["Fe", "4e", 0.1831, 0.1307, 0.8056], ["Te", "4e", 0.0504, 0.622, 0.1354], ["Te", "4e", 0.3191, 0.6275, 0.5096], ["Te", "4e", 0.3347, 0.1418, 0.5322], ["Te", "4e", 0.4826, 0.1096, 0.2539], ["O", "4e", 0.0268, 0.6083, 0.6691], ["O", "4e", 0.0395, 0.1576, 0.6727], ["O", "4e", 0.1167, 0.6113, 0.5098], ["O", "4e", 0.1234, 0.1263, 0.5035], ["O", "4e", 0.1399, 0.1169, 0.3356], ["O", "4e", 0.1743, 0.6178, 0.264], ["O", "4e", 0.3019, 0.6835, 0.9268], ["O", "4e", 0.307, 0.071, 0.9327], ["O", "4e", 0.3211, 0.1692, 0.1134], ["O", "4e", 0.345, 0.5746, 0.7553], ["O", "4e", 0.3792, 0.5525, 0.1179], ["O", "4e", 0.3808, 0.2016, 0.79]], "relaxed_in": "r²SCAN+U (U = 2.5 eV on Fe)", "starting_structure": "a calculated one from the Materials Project"}, "ground_state": {"method": "r²SCAN+U", "program": "dft", "energy_above_hull_meV_per_atom": 9, "magnetic_order": "antiferromagnetic"}, "notes_on_the_results": {"notes": ["Electrons, whose edge lies at a point near k = (0.39, 0, −0.44): 16.7 mₑ normal to the bc plane, 39.4 along c and 250 along b, with a harmonic mean of 33.5. Their density-of-states mass, with all bands and valleys, is 18.9 mₑ. At the edge's own wavevector, the next band of its spin lies 0.01 eV higher. Among the states within 0.1 eV of the edge, that vertical distance falls to zero.", "The valence band comes within 0.02 eV of its top at a point near k = (0.39, 0, −0.44) too.", "Holes, whose edge lies at the zone-boundary point k = (0.5, 0, 0): 2.03 mₑ along b, 100 at 27° from the normal to the bc plane and 820 along [10−1], with a harmonic mean of 5.96. Their band comes within 0.02 eV of that edge at a point near k = (0.39, 0, −0.44), where the gap counts as direct. Their density-of-states mass, with all bands and valleys, is 9.19 mₑ. At the edge's own wavevector, the next band of its spin lies 0.01 eV lower. Among the states within 0.1 eV of the edge, that vertical distance falls to zero."], "on_the_method": {"known_error": "We have no test on magnets or on bands as narrow as its electrons' and holes', whose masses depend strongly on the functional and the U, and whose real carriers often hop as small polarons."}}, "run_times": {"this_property": ["r²SCAN+U single point with band energies, 8 runs (76 atoms, 48 k-points, spin-polarised): from 86 s (bands at 2 k-points) to 16 min (bands at 160 k-points) on 16 vCPUs, summing to 90 min.", "BoltzTraP2, band interpolation and Boltzmann transport (76 atoms, 28 bands, 272 irreducible k-points): 6 s on 4 vCPUs (Intel Xeon).", "Together these used 24 vCPU-hours."]}}